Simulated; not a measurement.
{"formula": "ZrAuIn", "space_group": "F-43m", "property": "dielectric response", "method": {"name": "r²SCAN perturbation theory, at 0 K", "program": "dft", "known_error": "In our tests against measurements, in r²SCAN, electronic permittivities over 5, in transition metals' compounds, were typically 16% too high (12 crystals), and static ones from 20 to 40 were 16% off (20, mostly measured at room temperature)."}, "notes": ["In our tests on crystals that have gaps under 1.5 eV and no Pb or Bi, the electronic permittivity was up to 40% off.", "The indices and the reflectance, at normal incidence, hold well below the gap and above the vibrations, and the polarisability is by Clausius and Mossotti's relation.", "The listed frequencies are harmonic, at Γ and transverse, with each degenerate set given once. Stability away from Γ wasn't calculated.", "The static permittivity is for a cell that keeps its shape, so it leaves out any part from a piezoelectric strain.", "The values leave out spin–orbit coupling.", "The remaining notes are on the crystal's structure and ground state.", "In an intermetallic compound, boride, carbide or silicide of a transition metal, the gap in r²SCAN can be too wide as well as too narrow.", "With spin–orbit coupling a gap in r²SCAN is usually too narrow, so it needn't be nearer the real one than the gap without."], "caution": "Some of these results are doubtful; see the notes after them.", "structure": {"cell": {"a": 6.467}, "sites": [["Zr", "4a", 0, 0, 0], ["Au", "4c", 0.25, 0.25, 0.25], ["In", "4b", 0.5, 0.5, 0.5]], "relaxed_in": "r²SCAN", "starting_structure": "a calculated one from the Materials Project"}, "values": {"static_permittivity": 23.6, "electronic_permittivity": 20.7, "ionic_permittivity": 2.93, "refractive_index": 4.55, "principal_refractive_indices": [4.55, 4.55, 4.55], "birefringence": 0.0, "reflectance_below_the_gap": 0.409, "electronic_polarisability_Å3_per_formula_unit": 14.0, "static_permittivity_tensor": [[23.6, 0, 0], [0, 23.6, 0], [0, 0, 23.6]], "electronic_permittivity_tensor": [[20.7, 0, 0], [0, 20.7, 0], [0, 0, 20.7]], "born_charges_e": [{"site": "Zr", "mean": 2.42}, {"site": "Au", "mean": -3.13}, {"site": "In", "mean": 0.71}], "infrared_active_frequencies_cm-1": [154, 175], "permittivity_that_each_adds": [0.51, 2.42], "other_optical_frequencies_cm-1": [], "highest_polar_longitudinal_frequency_cm-1": 185}, "ground_state": {"method": "r²SCAN", "program": "dft", "energy_above_hull_meV_per_atom": 0, "magnetic_order": "none"}, "notes_on_the_results": {"notes": ["The k-mesh may be coarse for the vibrations. It wasn't refined further, since a small error in their forces would change the static permittivity by under 4%.", "The least direct gap is only 0.76 eV in r²SCAN, whose gaps are usually too narrow, so the electronic permittivity and the figures that grow with it may be too large. In our tests r²SCAN's ε∞ was 7% above measurement in GaAs, but 29% in Cu₂O, whose band edge has d states.", "Of the 2.93 that the ions add to the mean permittivity, 2.42 comes from the vibration at 175 cm⁻¹ (kinetic energy 75% Zr and 24% Au) and 0.51 from that at 154 cm⁻¹ (70% In and 27% Au). The polar vibrations' mean frequency, weighted by what each adds and taken over inverse squares, is 170 cm⁻¹.", "The lowest optical vibration's kinetic energy is 70% In and 27% Au, and the highest one's 75% Zr and 24% Au."]}, "run_times": {"this_property": ["r²SCAN DFPT Γ-point phonons, permittivity and Born charges with their ground state (3 atoms, 8×8×8 k-mesh, further k-points of its own for the field's response): 15 s on 4 vCPUs (Intel Xeon 6975P-C)."]}}